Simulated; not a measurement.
{"formula": "C9H14N2O2", "space_group": "P2_1", "property": "electric field gradients and quadrupole couplings", "method": {"name": "r²SCAN+rVV10", "program": "dft", "known_error": "In our tests on 74 crystals, 83 quadrupole couplings of various elements lay typically 10% from the measured ones, and within 25% four times in five, though small ones can be far off."}, "notes": ["The gradients are for atoms at rest. Vzz is the tensor's principal value of largest size. A coupling is the size of eQVzz/h, for the isotope's tabulated quadrupole moment Q (Stone, IAEA, INDC(NDS)-0833, 2021). A site's number counts its element's sites in the structure's order.", "Our tests had no ²H, and no ¹⁴N in a molecule. Where water or a CH₃, NH₃ or NH₄ group turns, a measured coupling is an average, and can be far smaller.", "The remaining notes are on the crystal's structure and ground state.", "In a crystal of molecules, the gap in r²SCAN+rVV10 was typically 35 to 45% narrower than by G₀W₀ in our tests."], "caution": "Some of these results are doubtful; see the notes after them.", "structure": {"cell": {"a": 6.555, "b": 9.877, "c": 6.751, "beta": 92.85}, "sites": [["C", "2a", -0.0007, 0, 0.308], ["C", "2a", 0.0037, 0.2178, 0.1397], ["C", "2a", 0.1268, 0.7294, 0.6807], ["C", "2a", 0.1893, 0.5823, 0.6441], ["C", "2a", 0.1591, 0.3296, 0.114], ["C", "2a", 0.2678, 0.0473, 0.0773], ["C", "2a", 0.3031, 0.1314, 0.7316], ["C", "2a", 0.3658, 0.1538, 0.9514], ["C", "2a", 0.4055, 0.2312, 0.5965], ["H", "2a", 0.0367, 0.4023, 0.7607], ["H", "2a", 0.0333, 0.7687, 0.5552], ["H", "2a", 0.0952, 0.7141, 0.997], ["H", "2a", 0.0994, 0.9817, 0.4395], ["H", "2a", 0.1364, 0.1357, 0.7121], ["H", "2a", 0.2325, 0.5637, 0.4927], ["H", "2a", 0.256, 0.7973, 0.7086], ["H", "2a", 0.3179, 0.554, 0.745], ["H", "2a", 0.3476, 0.0277, 0.6961], ["H", "2a", 0.3484, 0.3339, 0.6145], ["H", "2a", 0.3789, 0.2027, 0.4412], ["H", "2a", 0.4365, 0.3611, 0.9954], ["H", "2a", 0.4299, 0.7343, 0.3702], ["H", "2a", 0.4689, 0.6376, 0.0315], ["O", "2a", 0.1307, 0.4463, 0.1703], ["O", "2a", 0.3375, 0.9308, 0.0925], ["N", "2a", 0.1047, 0.0868, 0.1707], ["N", "2a", 0.3264, 0.2902, 0.0221]], "relaxed_in": "r²SCAN+rVV10", "starting_structure": "a measured one from the Crystallography Open Database"}, "values": {"sites": {"C1": {"Vzz_1e21_V_per_m2": 3.2, "asymmetry": 0.14}, "C2": {"Vzz_1e21_V_per_m2": 2.93, "asymmetry": 0.19}, "C3": {"Vzz_1e21_V_per_m2": 0.97, "asymmetry": 0.68}, "C4": {"Vzz_1e21_V_per_m2": 1.01, "asymmetry": 0.91}, "C5": {"Vzz_1e21_V_per_m2": 3.44, "asymmetry": 0.41}, "C6": {"Vzz_1e21_V_per_m2": 3.2, "asymmetry": 0.45}, "C7": {"Vzz_1e21_V_per_m2": 0.9, "asymmetry": 0.47}, "C8": {"Vzz_1e21_V_per_m2": 2.62, "asymmetry": 0.23}, "C9": {"Vzz_1e21_V_per_m2": 0.7, "asymmetry": 0.19}, "H1": {"Vzz_1e21_V_per_m2": 2.76, "asymmetry": 0.05, "isotope": "2H", "quadrupole_coupling_size_MHz": 0.191, "highest_NQR_line_MHz": 0.146}, "H2": {"Vzz_1e21_V_per_m2": 2.77, "asymmetry": 0.01, "isotope": "2H", "quadrupole_coupling_size_MHz": 0.191, "highest_NQR_line_MHz": 0.144}, "H3": {"Vzz_1e21_V_per_m2": 2.55, "asymmetry": 0.0, "isotope": "2H", "quadrupole_coupling_size_MHz": 0.176, "highest_NQR_line_MHz": 0.132}, "H4": {"Vzz_1e21_V_per_m2": 2.71, "asymmetry": 0.05, "isotope": "2H", "quadrupole_coupling_size_MHz": 0.187, "highest_NQR_line_MHz": 0.143}, "H5": {"Vzz_1e21_V_per_m2": 2.7, "asymmetry": 0.04, "isotope": "2H", "quadrupole_coupling_size_MHz": 0.187, "highest_NQR_line_MHz": 0.142}, "H6": {"Vzz_1e21_V_per_m2": 2.74, "asymmetry": 0.01, "isotope": "2H", "quadrupole_coupling_size_MHz": 0.189, "highest_NQR_line_MHz": 0.142}, "H7": {"Vzz_1e21_V_per_m2": 2.82, "asymmetry": 0.01, "isotope": "2H", "quadrupole_coupling_size_MHz": 0.195, "highest_NQR_line_MHz": 0.146}, "H8": {"Vzz_1e21_V_per_m2": 2.74, "asymmetry": 0.03, "isotope": "2H", "quadrupole_coupling_size_MHz": 0.189, "highest_NQR_line_MHz": 0.143}, "H9": {"Vzz_1e21_V_per_m2": 2.73, "asymmetry": 0.03, "isotope": "2H", "quadrupole_coupling_size_MHz": 0.189, "highest_NQR_line_MHz": 0.143}, "H10": {"Vzz_1e21_V_per_m2": 2.84, "asymmetry": 0.03, "isotope": "2H", "quadrupole_coupling_size_MHz": 0.196, "highest_NQR_line_MHz": 0.149}, "H11": {"Vzz_1e21_V_per_m2": 2.83, "asymmetry": 0.02, "isotope": "2H", "quadrupole_coupling_size_MHz": 0.196, "highest_NQR_line_MHz": 0.148}, "H12": {"Vzz_1e21_V_per_m2": 2.78, "asymmetry": 0.19, "isotope": "2H", "quadrupole_coupling_size_MHz": 0.192, "highest_NQR_line_MHz": 0.153}, "H13": {"Vzz_1e21_V_per_m2": 2.8, "asymmetry": 0.04, "isotope": "2H", "quadrupole_coupling_size_MHz": 0.193, "highest_NQR_line_MHz": 0.147}, "H14": {"Vzz_1e21_V_per_m2": 2.62, "asymmetry": 0.04, "isotope": "2H", "quadrupole_coupling_size_MHz": 0.181, "highest_NQR_line_MHz": 0.138}, "O1": {"Vzz_1e21_V_per_m2": -14.4, "asymmetry": 0.31, "isotope": "17O", "quadrupole_coupling_size_MHz": 8.89, "highest_NQR_line_MHz": 2.62}, "O2": {"Vzz_1e21_V_per_m2": -13.6, "asymmetry": 0.49, "isotope": "17O", "quadrupole_coupling_size_MHz": 8.39, "highest_NQR_line_MHz": 2.41}, "N1": {"Vzz_1e21_V_per_m2": -8.26, "asymmetry": 0.18, "Vzz_axis": "at 88° to its shortest bond (to C)", "isotope": "14N", "quadrupole_coupling_size_MHz": 4.08, "highest_NQR_line_MHz": 3.24}, "N2": {"Vzz_1e21_V_per_m2": -7.31, "asymmetry": 0.46, "Vzz_axis": "at 90° to the line to its nearest atom, an H", "isotope": "14N", "quadrupole_coupling_size_MHz": 3.62, "highest_NQR_line_MHz": 3.12}}}, "ground_state": {"method": "r²SCAN+rVV10", "program": "dft", "energy_above_hull_meV_per_atom": 121, "magnetic_order": "none"}, "notes_on_the_results": {"notes": ["By Löwdin's projections, N1's p orbital along the axis of Vzz holds 1.56 electrons, and the two across it 1.18 each on average; N2's p orbital along the axis of Vzz holds 1.61 electrons, and the two across it 1.24 each on average. These counts move charge from anions to cations, so they compare only between sites with like neighbours, and to about 0.03 electron. In our tests such counts followed large changes of a gradient, but not always those of about 10%.", "Where the asymmetry is near 1, Vzz's sign and axis say little.", "The remaining notes are on the crystal's structure and ground state.", "Its volume ends 9% smaller than in the measured structure from which it began. The calculation leaves out thermal and zero-point expansion."]}, "run_times": {"this_property": ["r²SCAN+rVV10 single point with electric field gradients (54 atoms, 96 k-points): 26 s on 16 vCPUs (Intel Xeon).", "r²SCAN+rVV10 single point (54 atoms, 96 k-points): 33 s on 16 vCPUs (Intel Xeon).", "Together these used 16 vCPU-minutes."]}}